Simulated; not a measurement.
{"formula": "Mg2Ni21B6", "space_group": "Fm-3m", "property": "magnetic ground state among collinear orders", "method": {"name": "r²SCAN", "program": "dft", "known_error": "On metals of V to Ni other than oxides and halides in our tests, it told rightly whether a magnet has a net moment or is an antiferromagnet in 82 of 96, made strong magnets' net moments 14% too large on average, and gave moments to 13 of 22 that have no magnetic order. Its competing phases and elements may have used any of our builds. Put on one zero, their energies agreed within 0.13 meV per atom in nine of ten, but about one magnetic run in fifty ended in another state."}, "notes": ["The moments are spins alone, and a site's is that within a sphere whose radius is about 0.4 of its atom's shortest bond.", "A label such as Ni1 counts that element's sites, in the structure's order.", "Plain r²SCAN's moments in the antiferromagnetic metals that we tested were about right where the measured ones are large, but 1 to 2 μB too high where those are about 2 μB or less. Plain r²SCAN also gives moments, small or large, to many metals that have no magnetic order."], "caution": "Some of these results are doubtful; see the notes after them.", "structure": {"cell": {"a": 10.421}, "sites": [["Mg", "8c", 0.25, 0.25, 0.25], ["Ni", "4a", 0, 0, 0], ["Ni", "32f", 0.385, 0.385, 0.385], ["Ni", "48h", 0, 0.1688, 0.1688], ["B", "24e", 0.273, 0, 0]], "relaxed_in": "r²SCAN", "starting_structure": "a calculated one from the Alexandria database"}, "values": {"magnetic_order": "antiferromagnetic", "kind_of_order_is_decided_in_this_method": false, "net_moment_μB_per_formula_unit": 0.0, "site_moments_μB": {"Ni1": [0.62, -0.62], "Ni3": [0.25, -0.25, 0.07, -0.07]}, "list_of_orders": [{"order": "the ground state's order (spins opposed in all of the Ni3–Ni3 pairs at 6.02 Å)", "energy_meV_per_magnetic_atom": -0.5}, {"order": "parallel spins", "energy_meV_per_magnetic_atom": 0}, {"order": "spins opposed in half of the Ni3–Ni3 pairs at 5.48 Å and all at 6.02 Å (0.2 to 0.6 μB on only 46% of the Ni)", "energy_meV_per_magnetic_atom": 2.3}, {"order": "spins opposed in half of the Ni3–Ni3 pairs at 5.48 Å (0.2 to 0.5 μB on only 38% of the Ni)", "energy_meV_per_magnetic_atom": 18.4}]}, "ground_state": {"method": "r²SCAN", "program": "dft", "energy_above_hull_meV_per_atom": 0}, "notes_on_the_results": {"notes": ["By their coarse meshes of k-points, the list's energies can be several meV off.", "The magnetic order is undecided, since the lowest states are too close to rank with confidence. One of them has a net moment of 2.9 μB per formula unit, and the values are for another. Spins are opposed in half of the Ni1–Ni1 pairs at 7.37 Å and in all at 10.42 Å. The spins form alternating (111) layers, 6.0 Å apart.", "This is the lowest state found from five collinear starts. The list's distances and energies, per magnetic atom, are from rougher runs with fewer k-points, on the structure relaxed from parallel spins. With the two compared states relaxed and with the full k-points, this state lies 1.5 meV per magnetic atom below parallel spins. The list leaves out the state without moments, which lies at +21. The atoms that count as magnetic here are 5% of the Ni."]}}